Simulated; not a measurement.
{"formula": "HfTi2Ni3PdAs4", "space_group": "Pm", "property": "electric field gradients and quadrupole couplings", "method": {"name": "r²SCAN", "program": "our DFT code", "known_error": "In our tests on 74 crystals, 83 quadrupole couplings of various elements lay typically 10% from the measured ones, and within 25% four times in five, though small ones can be far off."}, "notes": ["The gradients are for atoms at rest. Vzz is the tensor's principal value of largest size. A coupling is the size of eQVzz/h, for the isotope's tabulated quadrupole moment Q (Stone, IAEA, INDC(NDS)-0833, 2021). A site's number counts its element's sites in the structure's order.", "Spin–orbit coupling is left out, which can move the gradients at and beside Hf. In our tests it moved some heavy elements' by next to nothing, and Bi's in Bi₂Se₃ by over half."], "caution": "Some of these results are doubtful; see the notes after them.", "structure": {"cell": {"a": 6.269, "b": 3.739, "c": 7.236, "beta": 90.72}, "sites": [["Hf", "1a", 0, 0, 0], ["Ti", "1b", 0.0663, 0.5, 0.3708], ["Ti", "1b", 0.5552, 0.5, 0.5036], ["Ni", "1a", 0.3797, 0, 0.25], ["Ni", "1b", 0.161, 0.5, 0.748], ["Ni", "1b", 0.6687, 0.5, 0.1316], ["Pd", "1a", 0.8925, 0, 0.6257], ["As", "1a", 0.2917, 0, 0.575], ["As", "1a", 0.7633, 0, 0.3056], ["As", "1b", 0.2984, 0.5, 0.0624], ["As", "1b", 0.7396, 0.5, 0.8175]], "relaxed_in": "r²SCAN", "starting_structure": "a calculated one from the Open Quantum Materials Database"}, "values": {"sites": {"Hf": {"Vzz_1e21_V_per_m2": -14.3, "asymmetry": 0.65, "isotope": "177Hf", "quadrupole_coupling_size_MHz": 1162, "highest_NQR_line_MHz": 238}, "Ti1": {"Vzz_1e21_V_per_m2": -2.11, "asymmetry": 0.09, "isotope": "49Ti", "quadrupole_coupling_size_MHz": 12.6, "highest_NQR_line_MHz": 2.69}, "Ti2": {"Vzz_1e21_V_per_m2": -1.85, "asymmetry": 0.31, "isotope": "49Ti", "quadrupole_coupling_size_MHz": 11.0, "highest_NQR_line_MHz": 2.34}, "Ni1": {"Vzz_1e21_V_per_m2": 1.64, "asymmetry": 0.68, "isotope": "61Ni", "quadrupole_coupling_size_MHz": 6.42, "highest_NQR_line_MHz": 3.45}, "Ni2": {"Vzz_1e21_V_per_m2": -1.91, "asymmetry": 0.79, "isotope": "61Ni", "quadrupole_coupling_size_MHz": 7.47, "highest_NQR_line_MHz": 4.11}, "Ni3": {"Vzz_1e21_V_per_m2": 1.47, "asymmetry": 0.76, "isotope": "61Ni", "quadrupole_coupling_size_MHz": 5.75, "highest_NQR_line_MHz": 3.14}, "Pd": {"Vzz_1e21_V_per_m2": null}, "As1": {"Vzz_1e21_V_per_m2": 8.69, "asymmetry": 0.46, "Vzz_axis": "towards a neighbouring Ni", "isotope": "75As", "quadrupole_coupling_size_MHz": 65.3, "highest_NQR_line_MHz": 33.8}, "As2": {"Vzz_1e21_V_per_m2": 3.63, "asymmetry": 0.58, "Vzz_axis": "at 56° to its shortest bond (to Ni)", "isotope": "75As", "quadrupole_coupling_size_MHz": 27.3, "highest_NQR_line_MHz": 14.4}, "As3": {"Vzz_1e21_V_per_m2": 3.04, "asymmetry": 0.93, "Vzz_axis": "at 65° to its shortest bond (to Ni)", "isotope": "75As", "quadrupole_coupling_size_MHz": 22.8, "highest_NQR_line_MHz": 13.0}, "As4": {"Vzz_1e21_V_per_m2": -13.7, "asymmetry": 0.96, "Vzz_axis": "towards a neighbouring Ti", "isotope": "75As", "quadrupole_coupling_size_MHz": 103, "highest_NQR_line_MHz": 59.0}}}, "ground_state": {"method": "r²SCAN", "program": "our DFT code", "energy_above_hull_meV_per_atom": 30, "magnetic_order": "none"}, "notes_on_the_results": {"notes": ["In 10²¹ V/m², Vzz comes out as +1.81 (asymmetry 0.28) at Pd. That isn't given as a value, since it's what is left of large parts that cancel, on which our codes have disagreed.", "By Löwdin's projections, As1's p orbital along the axis of Vzz holds 1.25 electrons, and the two across it 1.33 each on average; As2's p orbital along the axis of Vzz holds 1.32 electrons, and the two across it 1.34 each on average; As4's p orbital along the axis of Vzz holds 1.36 electrons, and the two across it 1.22 each on average. These counts move charge from anions to cations, so they compare only between sites with like neighbours, and to about 0.03 electron. In our tests an imbalance of under 0.2 electron followed the gradient poorly.", "The gradient at Ni1, Ni2 and Ni3 is less sure than the known error says. In our repeats of gradients over 0.3 × 10²¹ V/m² that passed our other checks, our DFT code's and VASP's sizes differed by over a quarter at 17 of 48 sites of Ni and 12 of 44 of Ir, against 4% of all others.", "At Hf, Ti1, Ti2, Ni1, Ni2 and Ni3, a coarser mesh of k-points may change the gradient by up to a quarter, or by 0.04 × 10²¹ V/m² where it is small.", "Where the asymmetry is near 1, Vzz's sign and axis say little."]}, "run_times": {"this_property": ["Our DFT code, r²SCAN single point with electric field gradients, 2 runs (11 atoms): 26 s (512 k-points) and 52 s (1,080 k-points) on 16 vCPUs (AMD EPYC).", "Our DFT code, r²SCAN single point (11 atoms, 512 k-points): 41 s on 16 vCPUs (AMD EPYC).", "Together these used 32 vCPU-minutes."]}}